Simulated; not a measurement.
{"formula": "Nb3Cr3C", "space_group": "Fd-3m", "property": "orbital make-up of the electronic states", "method": {"name": "r²SCAN, with Löwdin's projections of the states", "program": "our DFT code", "known_error": "In our tests on 61 crystals, our DFT code and VASP agreed within 0.05 eV on a centre and 1 point on a share nine times in ten, but another choice of orbitals often changes a share by 10 to 60% of itself, and typically moves a centre by 0.1 eV, or by 0.3 for an early metal's d and 0.7 for a metal's p."}, "notes": ["Our DFT code projects the states on free atoms' orbitals, made orthogonal by Löwdin's method, and our own script averages over energy, so counts and shares are approximate.", "A shell's centre is the mean energy of the middle 80% of its filled states, over all its element's atoms, and its marks are the means around their 10% and 90% points. Its count includes its share of the bonds, so a formally empty shell has one too.", "Energies are from the Fermi level, and states are counted down to −17 eV. A shell may have gaps between its marks, so its centre is a mean and needn't be a level. Weight in a distant band can pull a mark far out, and the centre too.", "Densities of states are of both spins, and are converged to about 5%, except beside narrow peaks and in dips. Those at the Fermi level are averaged over about 0.1 eV, so beside a steep edge they take in its tail.", "The rest of the states lies in shells that aren't named, such as most elements' outer s, or in no orbital, as between the atoms. Most metals' empty p shells aren't projected on, so their neighbours' counts and shares take in part of that weight.", "The remaining notes are on the crystal's structure and ground state.", "r²SCAN puts the magnetic metals Cr, Fe and Co too low in energy beside many of their compounds, so one that has been made can seem unstable, most of all where that element is among its competing phases."], "values": {"filled_shells": {"Nb 4d": {"electrons_per_atom": 4.1, "centre_eV": -2.55, "lower_mark_eV": -5.8, "upper_mark_eV": -0.7}, "Cr 3d": {"electrons_per_atom": 5.1, "centre_eV": -1.92, "lower_mark_eV": -3.5, "upper_mark_eV": -0.6}, "C 2p": {"electrons_per_atom": 3.2, "centre_eV": -4.13, "lower_mark_eV": -5.6, "upper_mark_eV": -1.9}}, "states_at_the_fermi_level_per_eV_per_atom": 0.19, "mean_states_per_eV_per_atom_in_ranges_from_the_fermi_level": {"−1.5 to 0 eV": 0.94, "−0.3 to 0 eV": 0.44, "0 to 0.3 eV": 0.67, "0 to 1.5 eV": 0.93}, "shares_at_the_fermi_level_percent": {"Cr 3d": 48, "Nb 4d": 37, "C 2p": 2, "the rest": 13}, "states_at_the_fermi_level_per_eV_per_atom_of_its_element": {"Nb 4d": 0.16, "Cr 3d": 0.21, "C 2p": 0.025}}, "structure": {"origin_choice": 2, "cell": {"a": 11.498}, "sites": [["Nb", "48f", 0.4326, 0.125, 0.125], ["Cr", "16c", 0, 0, 0], ["Cr", "32e", 0.2034, 0.2034, 0.2034], ["C", "16d", 0.5, 0.5, 0.5]], "relaxed_in": "r²SCAN", "starting_structure": "a calculated one from the Materials Project"}, "ground_state": {"method": "r²SCAN", "program": "our DFT code", "energy_above_hull_meV_per_atom": 139, "magnetic_order": "none"}, "notes_on_the_results": {"notes": ["Within 1.5 eV of the Fermi level the density of states, per eV and atom and averaged over about 0.1 eV, is highest (1.45) at −1.45 eV. Within 1.5 eV of the Fermi level it is lowest (0.19) at the Fermi level."]}, "run_times": {"this_property": ["Our DFT code, r²SCAN single point with density of states (28 atoms, 6×6×6 k-mesh, 10×10×10 k-mesh for the density of states): 39 s on 16 vCPUs (AMD EPYC)."]}}